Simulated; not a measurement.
{"formula": "La2Mn3Sb3O14", "space_group": "C2/m", "property": "refractive index and optical absorption", "method": {"name": "r²SCAN+U by independent particles, moved to HSE06's gap, without excitons, local fields, phonons or spin–orbit coupling", "program": "dft", "known_error": "We have no test on magnets, and in our tests on 54 other crystals with direct gaps over 1.2 eV, it missed the refractive index measured below the gap by 3% on average."}, "notes": ["The onsets share the error of HSE06's gap. In our tests on 44 magnetic insulators of 3d metals, HSE06 missed the measured gap, mostly an edge of absorption, by 0.7 eV on average, and was usually too wide.", "Coordinates of k are in the reciprocal axes of the conventional cell.", "The remaining notes are on the crystal's structure and ground state.", "In our tests on oxides of divalent Mn or Ni, the gap in r²SCAN with a U was mostly too narrow, by up to 1.8 eV.", "r²SCAN+U can choose the wrong magnetic order, or give one to a crystal that really has none."], "caution": "Some of these results are doubtful; see the notes after them.", "structure": {"cell": {"a": 12.683, "b": 7.364, "c": 7.272, "beta": 124.67}, "sites": [["La", "2a", 0, 0, 0], ["La", "2c", 0, 0, 0.5], ["Mn", "2b", 0, 0.5, 0], ["Mn", "4f", 0.25, 0.25, 0.5], ["Sb", "2d", 0, 0.5, 0.5], ["Sb", "4e", 0.25, 0.25, 0], ["O", "4i", 0.1452, 0, 0.398], ["O", "4i", 0.1749, 0, 0.9169], ["O", "4i", 0.4321, 0, 0.6849], ["O", "8j", 0.1241, 0.3005, 0.6731], ["O", "8j", 0.1287, 0.2908, 0.076]], "relaxed_in": "r²SCAN+U (U = 1.7 eV on Mn)", "starting_structure": "a calculated one from the Materials Project"}, "values": {"refractive_index_at_long_wavelengths": 1.98, "electronic_permittivity": 3.91, "refractive_index_at_589_nm": 2.02, "refractive_index_at_589_nm_by_polarisation": {"along b": 1.98, "perpendicular to the bc plane": 2.02, "along c": 2.07}, "birefringence_at_long_wavelengths": 0.073, "birefringence_at_589_nm": 0.083, "abbe_number": null, "onset_of_direct_absorption_at_1_per_μm_eV": 2.74, "onset_above_band_gap_eV": 0.31, "onset_of_direct_absorption_at_10_per_μm_eV": 4.68, "direct_absorption_at_589_nm_per_μm": 0, "efficiency_of_an_ideal_solar_cell_0.5_μm_thick_by_direct_absorption_percent": 4.1}, "ground_state": {"method": "r²SCAN+U", "program": "dft", "energy_above_hull_meV_per_atom": 46, "magnetic_order": "ferrimagnetic", "kind_of_order_is_decided_in_this_method": false}, "notes_on_the_results": {"notes": ["Every transition is moved up by 1.39 eV, which makes the least direct gap 2.55 eV, as in HSE06. The band gap in HSE06 is 2.42 eV, and without phonons nothing is absorbed between the two.", "The transition across r²SCAN+U's least direct gap, at a point near k = (0.28, 0, −0.5), is forbidden or nearly so: its Kane energy 2|p|²/m is under 0.01 eV. The first transition at that point whose mean Kane energy is 1 eV or more lies 2.99 eV higher.", "Some polarisation reaches 1 per μm at 2.72 eV, and at 2.81 eV all of them do, a spread of 0.09 eV. The first polarisation lies at 56° from a and the last at 10° from c, 76° apart.", "Up to 10 eV, the mean ε₂, smoothed by 0.1 eV, has peaks of 0.19 at 2.8 eV and 1.1 at 4.8 eV.", "The mean index rises by 0.0462 from 656 to 486 nm, for an Abbe number of 22.2, which doesn't count, since the crystal absorbs at or near those wavelengths.", "Sunlight (AM1.5G) offers 7.2 mA/cm² above the band gap of 2.42 eV, of which a film 500 nm thick on a mirror, with no reflection at its front, absorbs 2.1 by direct transitions. With only the radiative loss of a perfect absorber with that gap, a film's efficiency would be 4.1%. That is as uncertain as the absorption near the edge.", "The shift exceeds the gap that it corrects, so the strength of the absorption near the edge is uncertain. Where that absorption is strong, the index is uncertain too, even at long wavelengths. In a magnet one shift for all transitions is crude, and those within an ion's own shell, which colour many such crystals, are missing. If p, d or f levels of Sb form a band edge, spin–orbit coupling mixes them, which can brighten a weak or forbidden transition, though not one that parity forbids, and can shrink the spread between polarisations. r²SCAN+U misplaces the f levels of La, so the transitions from or to them are unreliable.", "The remaining notes are on the crystal's structure and ground state.", "The magnetic order is undecided, since the lowest states are too close to rank with confidence.", "The gap depends on the order: in r²SCAN+U and on the same k-points, another state, with opposed spins and no net moment, has a gap that is 0.16 eV wider."]}, "run_times": {"this_property": ["HSE06 single point with band energies (22 atoms, 3×3×3 k-mesh, bands at 10 k-points, spin-polarised): 65 s on 16 vCPUs (AMD EPYC).", "r²SCAN+U single point with independent-particle optics (22 atoms, 144 k-points, 36-point k-mesh for the optics, 201 bands, k·p interpolation between the k-points, spin-polarised): 1.9 min on 16 vCPUs (AMD EPYC).", "r²SCAN+U single point with independent-particle optics (22 atoms, 144 k-points, 1 k-point for the optics, 67 empty bands, spin-polarised): 89 s on 16 vCPUs (AMD EPYC).", "Together these used 71 vCPU-minutes."]}}